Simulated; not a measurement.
{"series": "Ions by the loss of X from ZnMeX, in the gas", "what_changes": "the ligand X", "about": "These values are gathered from the members' own records, and the series may have further members that aren't given here. A pair of members is compared in the methods that have both. The methods disagree on it if two put it in opposite orders, each by more than any stated margin, and it's otherwise too close to tell if one is within that margin. Signs are counted likewise. A percentage is null where the mean size is within the margin. Agreement between methods doesn't show that they're right.", "quantities": [{"quantity": "the threshold at 0 K of dissociative attachment, with the electron on what is lost, in eV", "methods_and_checks": ["A threshold is the least energy that an electron has to bring for the parts at rest, with no barrier or resonance calculated, and a negative one means that the step gives out energy. Single points in PySCF, in a triple-zeta basis with diffuse functions (quadruple zeta for CCSD(T)), on ωB97X-D3(BJ) structures, with a shared spin–orbit shift and, unless the value is vertical, zero-point energy. A member may never have been made. Each ion has the lowest form that any start reached. Other isomers weren't searched for, and may lie lower. Thresholds of attachment aren't checked against measurements."], "members": [{"member": "e⁻ + ZnCpMe → ZnMe + Cp⁻ (X = Cp)", "ωB97M-V": 1.31, "PBE0-D3(BJ)": 1.24, "r²SCAN-D4": 1.24, "B2GP-PLYP-D3(BJ)": 1.26, "CCSD(T)": 1.58}, {"member": "e⁻ + Zn(allyl)Me → ZnMe + allyl⁻ (X = allyl, allyl)", "ωB97M-V": 1.97, "PBE0-D3(BJ)": 1.91, "r²SCAN-D4": 1.86, "B2GP-PLYP-D3(BJ)": 1.97, "CCSD(T)": 2.13}, {"member": "e⁻ + ZnHMe → ZnMe + H⁻ (X = H)", "ωB97M-V": 2.65, "PBE0-D3(BJ)": 2.64, "r²SCAN-D4": 2.62, "B2GP-PLYP-D3(BJ)": 2.77, "CCSD(T)": 2.69}, {"member": "e⁻ + ZnMe2 → ZnMe + CH3⁻ (X = Me)", "ωB97M-V": 3.13, "PBE0-D3(BJ)": 3.12, "r²SCAN-D4": 3.07, "B2GP-PLYP-D3(BJ)": 3.13, "CCSD(T)": 3.18}, {"member": "e⁻ + ZnMeEt → ZnMe + C2H5⁻ (X = Et)", "ωB97M-V": 3.13, "PBE0-D3(BJ)": 3.13, "r²SCAN-D4": 3.08, "B2GP-PLYP-D3(BJ)": 3.16, "CCSD(T)": 3.23}, {"member": "e⁻ + ZnMe(nPr) → ZnMe + nPr⁻ (X = nPr, propyl)", "ωB97M-V": 2.99, "PBE0-D3(BJ)": 2.96, "r²SCAN-D4": 2.89, "B2GP-PLYP-D3(BJ)": 2.99, "CCSD(T)": 3.09}, {"member": "e⁻ + ZnMe(iPr) → ZnMe + iPr⁻ (X = iPr, isopropyl)", "ωB97M-V": 2.94, "PBE0-D3(BJ)": 2.9, "r²SCAN-D4": 2.83, "B2GP-PLYP-D3(BJ)": 2.96, "CCSD(T)": 3.07}, {"member": "e⁻ + ZnMe(nBu) → ZnMe + nBu⁻ (X = nBu, butyl)", "ωB97M-V": 2.97, "PBE0-D3(BJ)": 2.96, "r²SCAN-D4": 2.89, "B2GP-PLYP-D3(BJ)": 2.99, "CCSD(T)": 3.08}, {"member": "e⁻ + ZnMe(iBu) → ZnMe + iBu⁻ (X = iBu, isobutyl)", "ωB97M-V": 2.94, "PBE0-D3(BJ)": 2.92, "r²SCAN-D4": 2.85, "B2GP-PLYP-D3(BJ)": 2.95, "CCSD(T)": 3.05}, {"member": "e⁻ + ZnMe(tBu) → ZnMe + tBu⁻ (X = tBu, tert-butyl)", "ωB97M-V": 2.69, "PBE0-D3(BJ)": 2.61, "r²SCAN-D4": 2.52, "B2GP-PLYP-D3(BJ)": 2.68, "CCSD(T)": 2.81}, {"member": "e⁻ + ZnMe(CH2tBu) → ZnMe + CH2tBu⁻ (X = CH2tBu, neopentyl)", "ωB97M-V": 2.92, "PBE0-D3(BJ)": 2.92, "r²SCAN-D4": 2.84, "B2GP-PLYP-D3(BJ)": 2.95}, {"member": "e⁻ + ZnMe(CH2SiMe3) → ZnMe + CH2SiMe3⁻ (X = CH2SiMe3, trimethylsilylmethyl)", "ωB97M-V": 2.34, "PBE0-D3(BJ)": 2.36, "r²SCAN-D4": 2.3, "B2GP-PLYP-D3(BJ)": 2.38}, {"member": "e⁻ + ZnMe(CH2Ph) → ZnMe + CH2Ph⁻ (X = CH2Ph, benzyl)", "ωB97M-V": 1.76, "PBE0-D3(BJ)": 1.68, "r²SCAN-D4": 1.6, "B2GP-PLYP-D3(BJ)": 1.76}, {"member": "e⁻ + ZnMe(CF3) → ZnMe + CF3⁻ (X = CF3, trifluoromethyl)", "ωB97M-V": 1.45, "PBE0-D3(BJ)": 1.53, "r²SCAN-D4": 1.48, "B2GP-PLYP-D3(BJ)": 1.49, "CCSD(T)": 1.59}, {"member": "e⁻ + ZnMe(vinyl) → ZnMe + C2H3⁻ (X = vinyl, vinyl)", "ωB97M-V": 2.8, "PBE0-D3(BJ)": 2.82, "r²SCAN-D4": 2.78, "B2GP-PLYP-D3(BJ)": 2.86, "CCSD(T)": 2.93}, {"member": "e⁻ + ZnMePh → ZnMe + Ph⁻ (X = Ph)", "ωB97M-V": 2.44, "PBE0-D3(BJ)": 2.48, "r²SCAN-D4": 2.44, "B2GP-PLYP-D3(BJ)": 2.52, "CCSD(T)": 2.64}, {"member": "e⁻ + ZnMe(SiH3) → ZnMe + SiH3⁻ (X = SiH3, silyl)", "ωB97M-V": 1.58, "PBE0-D3(BJ)": 1.57, "r²SCAN-D4": 1.55, "B2GP-PLYP-D3(BJ)": 1.68, "CCSD(T)": 1.65}, {"member": "e⁻ + ZnMe(SiMe3) → ZnMe + SiMe3⁻ (X = SiMe3, trimethylsilyl)", "ωB97M-V": 2.04, "PBE0-D3(BJ)": 2.07, "r²SCAN-D4": 2.04, "B2GP-PLYP-D3(BJ)": 2.09, "CCSD(T)": 2.1}, {"member": "e⁻ + ZnMe(SiCl3) → ZnMe + SiCl3⁻ (X = SiCl3, trichlorosilyl)", "ωB97M-V": 0.13, "PBE0-D3(BJ)": 0.2, "r²SCAN-D4": 0.2, "B2GP-PLYP-D3(BJ)": 0.23, "CCSD(T)": 0.28}, {"member": "e⁻ + ZnMe(GeH3) → ZnMe + GeH3⁻ (X = GeH3, germyl)", "ωB97M-V": 1.27, "PBE0-D3(BJ)": 1.28, "r²SCAN-D4": 1.22, "B2GP-PLYP-D3(BJ)": 1.39, "CCSD(T)": 1.37}, {"member": "e⁻ + ZnMeF → ZnMe + F⁻ (X = F)", "ωB97M-V": 2.19, "PBE0-D3(BJ)": 2.14, "r²SCAN-D4": 2.2, "B2GP-PLYP-D3(BJ)": 2.14, "CCSD(T)": 2.29}, {"member": "e⁻ + ZnMeCl → ZnMe + Cl⁻ (X = Cl)", "ωB97M-V": 1.12, "PBE0-D3(BJ)": 1.1, "r²SCAN-D4": 1.09, "B2GP-PLYP-D3(BJ)": 1.11, "CCSD(T)": 1.23}, {"member": "e⁻ + ZnMeBr → ZnMe + Br⁻ (X = Br)", "ωB97M-V": 0.84, "PBE0-D3(BJ)": 0.82, "r²SCAN-D4": 0.8, "B2GP-PLYP-D3(BJ)": 0.85, "CCSD(T)": 0.93}, {"member": "e⁻ + ZnMeI → ZnMe + I⁻ (X = I)", "ωB97M-V": 0.5, "PBE0-D3(BJ)": 0.49, "r²SCAN-D4": 0.46, "B2GP-PLYP-D3(BJ)": 0.54, "CCSD(T)": 0.56}, {"member": "e⁻ + ZnMe(NCO) → ZnMe + NCO⁻ (X = NCO, isocyanato)", "ωB97M-V": 1.12, "PBE0-D3(BJ)": 1.11, "r²SCAN-D4": 1.11, "B2GP-PLYP-D3(BJ)": 1.12, "CCSD(T)": 1.19}, {"member": "e⁻ + ZnMe(NHMe) → ZnMe + NHMe⁻ (X = NHMe, methylamido)", "ωB97M-V": 2.86, "PBE0-D3(BJ)": 2.82, "r²SCAN-D4": 2.78, "B2GP-PLYP-D3(BJ)": 2.88, "CCSD(T)": 2.99}, {"member": "e⁻ + ZnMe(NHtBu) → ZnMe + NHtBu⁻ (X = NHtBu, tert-butylamido)", "ωB97M-V": 2.64, "PBE0-D3(BJ)": 2.6, "r²SCAN-D4": 2.54, "B2GP-PLYP-D3(BJ)": 2.66}, {"member": "e⁻ + ZnMe(NMe2) → ZnMe + NMe2⁻ (X = NMe2, dimethylamido)", "ωB97M-V": 2.48, "PBE0-D3(BJ)": 2.4, "r²SCAN-D4": 2.35, "B2GP-PLYP-D3(BJ)": 2.51, "CCSD(T)": 2.68}, {"member": "e⁻ + ZnMe(NEtMe) → ZnMe + NEtMe⁻ (X = NEtMe, ethylmethylamido)", "ωB97M-V": 2.43, "PBE0-D3(BJ)": 2.35, "r²SCAN-D4": 2.3, "B2GP-PLYP-D3(BJ)": 2.45, "CCSD(T)": 2.63}, {"member": "e⁻ + ZnMe(NEt2) → ZnMe + NEt2⁻ (X = NEt2, diethylamido)", "ωB97M-V": 2.4, "PBE0-D3(BJ)": 2.33, "r²SCAN-D4": 2.28, "B2GP-PLYP-D3(BJ)": 2.42}, {"member": "e⁻ + ZnMe(NiPr2) → ZnMe + NiPr2⁻ (X = NiPr2, diisopropylamido)", "ωB97M-V": 2.37, "PBE0-D3(BJ)": 2.32, "r²SCAN-D4": 2.26, "B2GP-PLYP-D3(BJ)": 2.41}, {"member": "e⁻ + ZnMe(NC4H8) → ZnMe + NC4H8⁻ (X = NC4H8, pyrrolidino)", "ωB97M-V": 2.42, "PBE0-D3(BJ)": 2.34, "r²SCAN-D4": 2.25, "B2GP-PLYP-D3(BJ)": 2.43, "CCSD(T)": 2.57}, {"member": "e⁻ + ZnMe(NSi2H6) → ZnMe + NSi2H6⁻ (X = NSi2H6, disilylamido)", "ωB97M-V": 1.1, "PBE0-D3(BJ)": 1.07, "r²SCAN-D4": 1.02, "B2GP-PLYP-D3(BJ)": 1.22, "CCSD(T)": 1.29}, {"member": "e⁻ + ZnMe(hmds) → ZnMe + hmds⁻ (X = hmds, bis(trimethylsilyl)amido)", "ωB97M-V": 1.47, "PBE0-D3(BJ)": 1.48, "r²SCAN-D4": 1.42, "B2GP-PLYP-D3(BJ)": 1.55}, {"member": "e⁻ + ZnMe(OH) → ZnMe + OH⁻ (X = OH, hydroxo)", "ωB97M-V": 2.66, "PBE0-D3(BJ)": 2.63, "r²SCAN-D4": 2.65, "B2GP-PLYP-D3(BJ)": 2.62, "CCSD(T)": 2.73}, {"member": "e⁻ + ZnMe(OMe) → ZnMe + OCH3⁻ (X = OMe, methoxo)", "ωB97M-V": 2.21, "PBE0-D3(BJ)": 2.12, "r²SCAN-D4": 2.13, "B2GP-PLYP-D3(BJ)": 2.24, "CCSD(T)": 2.35}, {"member": "e⁻ + ZnMe(OEt) → ZnMe + OEt⁻ (X = OEt, ethoxo)", "ωB97M-V": 2.12, "PBE0-D3(BJ)": 2.03, "r²SCAN-D4": 2.03, "B2GP-PLYP-D3(BJ)": 2.13, "CCSD(T)": 2.27}, {"member": "e⁻ + ZnMe(OiPr) → ZnMe + OiPr⁻ (X = OiPr, isopropoxo)", "ωB97M-V": 2.07, "PBE0-D3(BJ)": 1.99, "r²SCAN-D4": 1.98, "B2GP-PLYP-D3(BJ)": 2.08, "CCSD(T)": 2.23}, {"member": "e⁻ + ZnMe(OtBu) → ZnMe + OtBu⁻ (X = OtBu, tert-butoxo)", "ωB97M-V": 2.05, "PBE0-D3(BJ)": 1.99, "r²SCAN-D4": 1.97, "B2GP-PLYP-D3(BJ)": 2.08}, {"member": "e⁻ + ZnMe(OCH2CF3) → ZnMe + OCH2CF3⁻ (X = OCH2CF3, 2,2,2-trifluoroethoxo)", "ωB97M-V": 1.53, "PBE0-D3(BJ)": 1.45, "r²SCAN-D4": 1.46, "B2GP-PLYP-D3(BJ)": 1.54}, {"member": "e⁻ + ZnMe(OPh) → ZnMe + OPh⁻ (X = OPh, phenoxo)", "ωB97M-V": 0.97, "PBE0-D3(BJ)": 0.88, "r²SCAN-D4": 0.88, "B2GP-PLYP-D3(BJ)": 0.98}, {"member": "e⁻ + ZnMe(OSiH3) → ZnMe + SiH3O⁻ (X = OSiH3, siloxo)", "ωB97M-V": 1.5, "PBE0-D3(BJ)": 1.43, "r²SCAN-D4": 1.41, "B2GP-PLYP-D3(BJ)": 1.55, "CCSD(T)": 1.64}, {"member": "e⁻ + ZnMe(OSiMe3) → ZnMe + OSiMe3⁻ (X = OSiMe3, trimethylsiloxo)", "ωB97M-V": 1.7, "PBE0-D3(BJ)": 1.68, "r²SCAN-D4": 1.66, "B2GP-PLYP-D3(BJ)": 1.74}, {"member": "e⁻ + ZnMe(SH) → ZnMe + SH⁻ (X = SH, sulfanyl)", "ωB97M-V": 1.46, "PBE0-D3(BJ)": 1.46, "r²SCAN-D4": 1.44, "B2GP-PLYP-D3(BJ)": 1.47, "CCSD(T)": 1.53}, {"member": "e⁻ + ZnMe(SMe) → ZnMe + SMe⁻ (X = SMe, methanethiolato)", "ωB97M-V": 1.59, "PBE0-D3(BJ)": 1.61, "r²SCAN-D4": 1.6, "B2GP-PLYP-D3(BJ)": 1.63, "CCSD(T)": 1.68}, {"member": "e⁻ + ZnMe(StBu) → ZnMe + StBu⁻ (X = StBu, tert-butanethiolato)", "ωB97M-V": 1.46, "PBE0-D3(BJ)": 1.48, "r²SCAN-D4": 1.45, "B2GP-PLYP-D3(BJ)": 1.5}, {"member": "e⁻ + ZnMe(O2CH) → ZnMe + O2CH⁻ (X = O2CH, formato)", "ωB97M-V": 1.18, "PBE0-D3(BJ)": 1.08, "r²SCAN-D4": 1.11, "B2GP-PLYP-D3(BJ)": 1.14, "CCSD(T)": 1.35}, {"member": "e⁻ + ZnMe(OAc) → ZnMe + OAc⁻ (X = OAc, acetato)", "ωB97M-V": 1.39, "PBE0-D3(BJ)": 1.3, "r²SCAN-D4": 1.33, "B2GP-PLYP-D3(BJ)": 1.35, "CCSD(T)": 1.55}, {"member": "e⁻ + ZnMe(hfac) → ZnMe + hfac⁻ (X = hfac, hexafluoroacetylacetonato)", "ωB97M-V": 0.46, "PBE0-D3(BJ)": 0.38, "r²SCAN-D4": 0.38, "B2GP-PLYP-D3(BJ)": 0.47}, {"member": "e⁻ + ZnMe(Me-amd) → ZnMe + Me-amd⁻ (X = Me-amd, N,N'-dimethylacetamidinato)", "ωB97M-V": 1.98, "PBE0-D3(BJ)": 1.95, "r²SCAN-D4": 1.89, "B2GP-PLYP-D3(BJ)": 2.0}, {"member": "e⁻ + ZnMe(dmae) → ZnMe + dmae⁻ (X = dmae, 2-dimethylaminoethoxo)", "ωB97M-V": 2.46, "PBE0-D3(BJ)": 2.36, "r²SCAN-D4": 2.35, "B2GP-PLYP-D3(BJ)": 2.51}, {"member": "e⁻ + ZnMe(dmp) → ZnMe + dmp⁻ (X = dmp, 3-dimethylaminopropyl)", "ωB97M-V": 3.31, "PBE0-D3(BJ)": 3.29, "r²SCAN-D4": 3.24, "B2GP-PLYP-D3(BJ)": 3.37}], "agreement": {"margin": 0.05, "all methods": {"on_each_member's_sign": {"agree": 52, "disagree": 0}, "on_each_pair's_order": {"agree": 1226, "disagree": 12, "too_close_to_tell": 88}}, "PBE0-D3(BJ) against ωB97M-V": {"on_each_member's_sign": {"agree": 52, "disagree": 0}, "on_each_pair's_order": {"agree": 1246, "disagree": 1, "too_close_to_tell": 79}, "mean_difference": -0.0329, "mean_absolute_difference_as_percent_of_the_mean_size": 2.3, "mean_absolute_difference_in_changes_between_members_as_percent_of_their_mean_size": 5.7}, "r²SCAN-D4 against ωB97M-V": {"on_each_member's_sign": {"agree": 52, "disagree": 0}, "on_each_pair's_order": {"agree": 1250, "disagree": 1, "too_close_to_tell": 75}, "mean_difference": -0.0648, "mean_absolute_difference_as_percent_of_the_mean_size": 3.5, "mean_absolute_difference_in_changes_between_members_as_percent_of_their_mean_size": 6.3}, "B2GP-PLYP-D3(BJ) against ωB97M-V": {"on_each_member's_sign": {"agree": 52, "disagree": 0}, "on_each_pair's_order": {"agree": 1253, "disagree": 1, "too_close_to_tell": 72}, "mean_difference": 0.0271, "mean_absolute_difference_as_percent_of_the_mean_size": 1.8, "mean_absolute_difference_in_changes_between_members_as_percent_of_their_mean_size": 4.9}, "CCSD(T) against ωB97M-V": {"on_each_member's_sign": {"agree": 36, "disagree": 0}, "on_each_pair's_order": {"agree": 591, "disagree": 0, "too_close_to_tell": 39}, "mean_difference": 0.125, "mean_absolute_difference_as_percent_of_the_mean_size": 6.3, "mean_absolute_difference_in_changes_between_members_as_percent_of_their_mean_size": 6.2}}}, {"quantity": "the threshold at 0 K of dissociative ionisation, in eV", "methods_and_checks": ["A threshold is the least energy that an electron has to bring for the parts at rest, with no barrier or resonance calculated, and a negative one means that the step gives out energy. Single points in PySCF, in a triple-zeta basis with diffuse functions (quadruple zeta for CCSD(T)), on ωB97X-D3(BJ) structures, with a shared spin–orbit shift and, unless the value is vertical, zero-point energy. A member may never have been made. Each ion has the lowest form that any start reached. Other isomers weren't searched for, and may lie lower. The check that follows covers only the members that are marked as within it. On 16 measured thresholds of dissociative ionisation (of halomethanes, three hydrides and three carbonyls), ωB97M-V is off by a mean of 0.25 eV (2.1%), which passes the limit of 3% that was set beforehand, as do its trends."], "members": [{"member": "e⁻ + ZnCpMe → ZnMe⁺ + Cp + 2 e⁻ (X = Cp)", "ωB97M-V": 10.34, "PBE0-D3(BJ)": 10.28, "r²SCAN-D4": 10.37, "B2GP-PLYP-D3(BJ)": 10.33, "CCSD(T)": 10.63}, {"member": "e⁻ + Zn(allyl)Me → ZnMe⁺ + allyl + 2 e⁻ (X = allyl, allyl)", "ωB97M-V": 9.7, "PBE0-D3(BJ)": 9.62, "r²SCAN-D4": 9.64, "B2GP-PLYP-D3(BJ)": 9.67, "CCSD(T)": 9.84}, {"member": "e⁻ + ZnHMe → ZnMe⁺ + H + 2 e⁻ (X = H)", "ωB97M-V": 10.66, "PBE0-D3(BJ)": 10.53, "r²SCAN-D4": 10.75, "B2GP-PLYP-D3(BJ)": 10.51, "CCSD(T)": 10.64}, {"member": "e⁻ + ZnMe2 → ZnMe⁺ + CH3 + 2 e⁻ (X = Me)", "ωB97M-V": 10.43, "PBE0-D3(BJ)": 10.35, "r²SCAN-D4": 10.38, "B2GP-PLYP-D3(BJ)": 10.31, "CCSD(T)": 10.47}, {"member": "e⁻ + ZnMeEt → ZnMe⁺ + C2H5 + 2 e⁻ (X = Et)", "ωB97M-V": 10.14, "PBE0-D3(BJ)": 10.04, "r²SCAN-D4": 10.08, "B2GP-PLYP-D3(BJ)": 10.05, "CCSD(T)": 10.24}, {"member": "e⁻ + ZnMe(nPr) → ZnMe⁺ + nPr + 2 e⁻ (X = nPr, propyl)", "ωB97M-V": 10.17, "PBE0-D3(BJ)": 10.08, "r²SCAN-D4": 10.13, "B2GP-PLYP-D3(BJ)": 10.09, "CCSD(T)": 10.3}, {"member": "e⁻ + ZnMe(iPr) → ZnMe⁺ + iPr + 2 e⁻ (X = iPr, isopropyl)", "ωB97M-V": 9.9, "PBE0-D3(BJ)": 9.8, "r²SCAN-D4": 9.85, "B2GP-PLYP-D3(BJ)": 9.84, "CCSD(T)": 10.08}, {"member": "e⁻ + ZnMe(nBu) → ZnMe⁺ + nBu + 2 e⁻ (X = nBu, butyl)", "ωB97M-V": 10.19, "PBE0-D3(BJ)": 10.1, "r²SCAN-D4": 10.14, "B2GP-PLYP-D3(BJ)": 10.11, "CCSD(T)": 10.32}, {"member": "e⁻ + ZnMe(iBu) → ZnMe⁺ + iBu + 2 e⁻ (X = iBu, isobutyl)", "ωB97M-V": 10.25, "PBE0-D3(BJ)": 10.15, "r²SCAN-D4": 10.21, "B2GP-PLYP-D3(BJ)": 10.18, "CCSD(T)": 10.39}, {"member": "e⁻ + ZnMe(tBu) → ZnMe⁺ + tBu + 2 e⁻ (X = tBu, tert-butyl)", "ωB97M-V": 9.8, "PBE0-D3(BJ)": 9.67, "r²SCAN-D4": 9.73, "B2GP-PLYP-D3(BJ)": 9.77, "CCSD(T)": 10.04}, {"member": "e⁻ + ZnMe(CH2tBu) → ZnMe⁺ + CH2tBu + 2 e⁻ (X = CH2tBu, neopentyl)", "ωB97M-V": 10.29, "PBE0-D3(BJ)": 10.18, "r²SCAN-D4": 10.24, "B2GP-PLYP-D3(BJ)": 10.21}, {"member": "e⁻ + ZnMe(CH2SiMe3) → ZnMe⁺ + CH2SiMe3 + 2 e⁻ (X = CH2SiMe3, trimethylsilylmethyl)", "ωB97M-V": 10.46, "PBE0-D3(BJ)": 10.38, "r²SCAN-D4": 10.43, "B2GP-PLYP-D3(BJ)": 10.4}, {"member": "e⁻ + ZnMe(CH2Ph) → ZnMe⁺ + CH2Ph + 2 e⁻ (X = CH2Ph, benzyl)", "note": "In the reference determinant of B2GP-PLYP-D3(BJ), CH2Ph is a mixture of spins (⟨S²⟩ is 0.95, against 0.75 for a pure doublet), which makes B2GP-PLYP-D3(BJ) less sure.", "ωB97M-V": 9.88, "PBE0-D3(BJ)": 9.8, "r²SCAN-D4": 9.83, "B2GP-PLYP-D3(BJ)": 9.97}, {"member": "e⁻ + ZnMe(CF3) → ZnMe⁺ + CF3 + 2 e⁻ (X = CF3, trifluoromethyl)", "ωB97M-V": 10.54, "PBE0-D3(BJ)": 10.33, "r²SCAN-D4": 10.43, "B2GP-PLYP-D3(BJ)": 10.38, "CCSD(T)": 10.6}, {"member": "e⁻ + ZnMe(vinyl) → ZnMe⁺ + C2H3 + 2 e⁻ (X = vinyl, vinyl)", "ωB97M-V": 10.75, "PBE0-D3(BJ)": 10.65, "r²SCAN-D4": 10.69, "B2GP-PLYP-D3(BJ)": 10.7, "CCSD(T)": 10.84}, {"member": "e⁻ + ZnMePh → ZnMe⁺ + Ph + 2 e⁻ (X = Ph)", "ωB97M-V": 10.82, "PBE0-D3(BJ)": 10.7, "r²SCAN-D4": 10.74, "B2GP-PLYP-D3(BJ)": 10.82, "CCSD(T)": 11.0}, {"member": "e⁻ + ZnMe(SiH3) → ZnMe⁺ + SiH3 + 2 e⁻ (X = SiH3, silyl)", "ωB97M-V": 10.28, "PBE0-D3(BJ)": 10.19, "r²SCAN-D4": 10.26, "B2GP-PLYP-D3(BJ)": 10.16, "CCSD(T)": 10.26}, {"member": "e⁻ + ZnMe(SiMe3) → ZnMe⁺ + SiMe3 + 2 e⁻ (X = SiMe3, trimethylsilyl)", "ωB97M-V": 10.22, "PBE0-D3(BJ)": 10.09, "r²SCAN-D4": 10.17, "B2GP-PLYP-D3(BJ)": 10.1, "CCSD(T)": 10.25}, {"member": "e⁻ + ZnMe(SiCl3) → ZnMe⁺ + SiCl3 + 2 e⁻ (X = SiCl3, trichlorosilyl)", "ωB97M-V": 10.41, "PBE0-D3(BJ)": 10.3, "r²SCAN-D4": 10.34, "B2GP-PLYP-D3(BJ)": 10.31, "CCSD(T)": 10.43}, {"member": "e⁻ + ZnMe(GeH3) → ZnMe⁺ + GeH3 + 2 e⁻ (X = GeH3, germyl)", "ωB97M-V": 10.15, "PBE0-D3(BJ)": 10.16, "r²SCAN-D4": 10.24, "B2GP-PLYP-D3(BJ)": 10.15, "CCSD(T)": 10.21}, {"member": "e⁻ + ZnMeF → ZnMe⁺ + F + 2 e⁻ (X = F)", "ωB97M-V": 12.78, "PBE0-D3(BJ)": 12.66, "r²SCAN-D4": 12.93, "B2GP-PLYP-D3(BJ)": 12.73, "CCSD(T)": 12.87}, {"member": "e⁻ + ZnMeCl → ZnMe⁺ + Cl + 2 e⁻ (X = Cl)", "ωB97M-V": 11.95, "PBE0-D3(BJ)": 11.92, "r²SCAN-D4": 12.11, "B2GP-PLYP-D3(BJ)": 11.85, "CCSD(T)": 11.98}, {"member": "e⁻ + ZnMeBr → ZnMe⁺ + Br + 2 e⁻ (X = Br)", "ωB97M-V": 11.32, "PBE0-D3(BJ)": 11.39, "r²SCAN-D4": 11.57, "B2GP-PLYP-D3(BJ)": 11.32, "CCSD(T)": 11.42}, {"member": "e⁻ + ZnMeI → ZnMe⁺ + I + 2 e⁻ (X = I)", "ωB97M-V": 10.67, "PBE0-D3(BJ)": 10.77, "r²SCAN-D4": 10.9, "B2GP-PLYP-D3(BJ)": 10.69, "CCSD(T)": 10.74}, {"member": "e⁻ + ZnMe(NCO) → ZnMe⁺ + NCO + 2 e⁻ (X = NCO, isocyanato)", "ωB97M-V": 11.85, "PBE0-D3(BJ)": 11.83, "r²SCAN-D4": 11.91, "B2GP-PLYP-D3(BJ)": 11.95, "CCSD(T)": 12.01}, {"member": "e⁻ + ZnMe(NHMe) → ZnMe⁺ + NHMe + 2 e⁻ (X = NHMe, methylamido)", "ωB97M-V": 10.5, "PBE0-D3(BJ)": 10.39, "r²SCAN-D4": 10.48, "B2GP-PLYP-D3(BJ)": 10.48, "CCSD(T)": 10.66}, {"member": "e⁻ + ZnMe(NHtBu) → ZnMe⁺ + NHtBu + 2 e⁻ (X = NHtBu, tert-butylamido)", "ωB97M-V": 10.63, "PBE0-D3(BJ)": 10.51, "r²SCAN-D4": 10.62, "B2GP-PLYP-D3(BJ)": 10.62}, {"member": "e⁻ + ZnMe(NMe2) → ZnMe⁺ + NMe2 + 2 e⁻ (X = NMe2, dimethylamido)", "ωB97M-V": 10.2, "PBE0-D3(BJ)": 10.1, "r²SCAN-D4": 10.19, "B2GP-PLYP-D3(BJ)": 10.21, "CCSD(T)": 10.43}, {"member": "e⁻ + ZnMe(NEtMe) → ZnMe⁺ + NEtMe + 2 e⁻ (X = NEtMe, ethylmethylamido)", "ωB97M-V": 10.24, "PBE0-D3(BJ)": 10.15, "r²SCAN-D4": 10.25, "B2GP-PLYP-D3(BJ)": 10.26, "CCSD(T)": 10.49}, {"member": "e⁻ + ZnMe(NEt2) → ZnMe⁺ + NEt2 + 2 e⁻ (X = NEt2, diethylamido)", "ωB97M-V": 10.31, "PBE0-D3(BJ)": 10.21, "r²SCAN-D4": 10.32, "B2GP-PLYP-D3(BJ)": 10.33}, {"member": "e⁻ + ZnMe(NiPr2) → ZnMe⁺ + NiPr2 + 2 e⁻ (X = NiPr2, diisopropylamido)", "ωB97M-V": 10.36, "PBE0-D3(BJ)": 10.25, "r²SCAN-D4": 10.36, "B2GP-PLYP-D3(BJ)": 10.38}, {"member": "e⁻ + ZnMe(NC4H8) → ZnMe⁺ + NC4H8 + 2 e⁻ (X = NC4H8, pyrrolidino)", "ωB97M-V": 10.17, "PBE0-D3(BJ)": 10.06, "r²SCAN-D4": 10.14, "B2GP-PLYP-D3(BJ)": 10.2, "CCSD(T)": 10.42}, {"member": "e⁻ + ZnMe(NSi2H6) → ZnMe⁺ + NSi2H6 + 2 e⁻ (X = NSi2H6, disilylamido)", "ωB97M-V": 11.33, "PBE0-D3(BJ)": 11.24, "r²SCAN-D4": 11.31, "B2GP-PLYP-D3(BJ)": 11.4, "CCSD(T)": 11.57}, {"member": "e⁻ + ZnMe(hmds) → ZnMe⁺ + hmds + 2 e⁻ (X = hmds, bis(trimethylsilyl)amido)", "ωB97M-V": 11.32, "PBE0-D3(BJ)": 11.22, "r²SCAN-D4": 11.31, "B2GP-PLYP-D3(BJ)": 11.41}, {"member": "e⁻ + ZnMe(OH) → ZnMe⁺ + OH + 2 e⁻ (X = OH, hydroxo)", "ωB97M-V": 11.62, "PBE0-D3(BJ)": 11.51, "r²SCAN-D4": 11.71, "B2GP-PLYP-D3(BJ)": 11.59, "CCSD(T)": 11.74}, {"member": "e⁻ + ZnMe(OMe) → ZnMe⁺ + OCH3 + 2 e⁻ (X = OMe, methoxo)", "ωB97M-V": 10.92, "PBE0-D3(BJ)": 10.8, "r²SCAN-D4": 10.96, "B2GP-PLYP-D3(BJ)": 10.97, "CCSD(T)": 11.13}, {"member": "e⁻ + ZnMe(OEt) → ZnMe⁺ + OEt + 2 e⁻ (X = OEt, ethoxo)", "note": "OEt keeps 1 imaginary mode, of up to 64i cm⁻¹, which pushing the atoms that way didn't remove.", "ωB97M-V": 10.92, "PBE0-D3(BJ)": 10.8, "r²SCAN-D4": 10.97, "B2GP-PLYP-D3(BJ)": 10.97, "CCSD(T)": 11.16}, {"member": "e⁻ + ZnMe(OiPr) → ZnMe⁺ + OiPr + 2 e⁻ (X = OiPr, isopropoxo)", "ωB97M-V": 11.05, "PBE0-D3(BJ)": 10.92, "r²SCAN-D4": 11.09, "B2GP-PLYP-D3(BJ)": 11.1, "CCSD(T)": 11.3}, {"member": "e⁻ + ZnMe(OtBu) → ZnMe⁺ + OtBu + 2 e⁻ (X = OtBu, tert-butoxo)", "ωB97M-V": 11.08, "PBE0-D3(BJ)": 10.95, "r²SCAN-D4": 11.12, "B2GP-PLYP-D3(BJ)": 11.14}, {"member": "e⁻ + ZnMe(OCH2CF3) → ZnMe⁺ + OCH2CF3 + 2 e⁻ (X = OCH2CF3, 2,2,2-trifluoroethoxo)", "ωB97M-V": 11.24, "PBE0-D3(BJ)": 11.09, "r²SCAN-D4": 11.26, "B2GP-PLYP-D3(BJ)": 11.27}, {"member": "e⁻ + ZnMe(OPh) → ZnMe⁺ + OPh + 2 e⁻ (X = OPh, phenoxo)", "note": "In the reference determinant of B2GP-PLYP-D3(BJ), OPh is a mixture of spins (⟨S²⟩ is 0.97, against 0.75 for a pure doublet), which makes B2GP-PLYP-D3(BJ) less sure.", "ωB97M-V": 10.42, "PBE0-D3(BJ)": 10.34, "r²SCAN-D4": 10.48, "B2GP-PLYP-D3(BJ)": 10.61}, {"member": "e⁻ + ZnMe(OSiH3) → ZnMe⁺ + SiH3O + 2 e⁻ (X = OSiH3, siloxo)", "ωB97M-V": 11.91, "PBE0-D3(BJ)": 11.79, "r²SCAN-D4": 11.94, "B2GP-PLYP-D3(BJ)": 11.99, "CCSD(T)": 12.14}, {"member": "e⁻ + ZnMe(OSiMe3) → ZnMe⁺ + OSiMe3 + 2 e⁻ (X = OSiMe3, trimethylsiloxo)", "ωB97M-V": 11.85, "PBE0-D3(BJ)": 11.72, "r²SCAN-D4": 11.87, "B2GP-PLYP-D3(BJ)": 11.93}, {"member": "e⁻ + ZnMe(SH) → ZnMe⁺ + SH + 2 e⁻ (X = SH, sulfanyl)", "ωB97M-V": 10.97, "PBE0-D3(BJ)": 10.95, "r²SCAN-D4": 11.09, "B2GP-PLYP-D3(BJ)": 10.88, "CCSD(T)": 11.01}, {"member": "e⁻ + ZnMe(SMe) → ZnMe⁺ + SMe + 2 e⁻ (X = SMe, methanethiolato)", "ωB97M-V": 10.64, "PBE0-D3(BJ)": 10.61, "r²SCAN-D4": 10.74, "B2GP-PLYP-D3(BJ)": 10.58, "CCSD(T)": 10.72}, {"member": "e⁻ + ZnMe(StBu) → ZnMe⁺ + StBu + 2 e⁻ (X = StBu, tert-butanethiolato)", "ωB97M-V": 10.75, "PBE0-D3(BJ)": 10.71, "r²SCAN-D4": 10.85, "B2GP-PLYP-D3(BJ)": 10.7}, {"member": "e⁻ + ZnMe(O2CH) → ZnMe⁺ + O2CH + 2 e⁻ (X = O2CH, formato)", "ωB97M-V": 11.93, "PBE0-D3(BJ)": 11.72, "r²SCAN-D4": 11.76, "B2GP-PLYP-D3(BJ)": 11.99, "CCSD(T)": 12.16}, {"member": "e⁻ + ZnMe(OAc) → ZnMe⁺ + OAc + 2 e⁻ (X = OAc, acetato)", "ωB97M-V": 11.87, "PBE0-D3(BJ)": 11.62, "r²SCAN-D4": 11.64, "B2GP-PLYP-D3(BJ)": 11.75, "CCSD(T)": 12.03}, {"member": "e⁻ + ZnMe(hfac) → ZnMe⁺ + hfac + 2 e⁻ (X = hfac, hexafluoroacetylacetonato)", "ωB97M-V": 11.71, "PBE0-D3(BJ)": 11.67, "r²SCAN-D4": 11.85, "B2GP-PLYP-D3(BJ)": 11.88}, {"member": "e⁻ + ZnMe(Me-amd) → ZnMe⁺ + Me-amd + 2 e⁻ (X = Me-amd, N,N'-dimethylacetamidinato)", "ωB97M-V": 10.91, "PBE0-D3(BJ)": 10.82, "r²SCAN-D4": 10.9, "B2GP-PLYP-D3(BJ)": 11.01}, {"member": "e⁻ + ZnMe(dmae) → ZnMe⁺ + dmae + 2 e⁻ (X = dmae, 2-dimethylaminoethoxo)", "ωB97M-V": 11.45, "PBE0-D3(BJ)": 11.23, "r²SCAN-D4": 11.29, "B2GP-PLYP-D3(BJ)": 11.56}, {"member": "e⁻ + ZnMe(dmp) → ZnMe⁺ + dmp + 2 e⁻ (X = dmp, 3-dimethylaminopropyl)", "ωB97M-V": 10.6, "PBE0-D3(BJ)": 10.48, "r²SCAN-D4": 10.56, "B2GP-PLYP-D3(BJ)": 10.55}], "agreement": {"margin": 0.05, "all methods": {"on_each_member's_sign": {"agree": 52, "disagree": 0}, "on_each_pair's_order": {"agree": 1169, "disagree": 37, "too_close_to_tell": 120}}, "PBE0-D3(BJ) against ωB97M-V": {"on_each_member's_sign": {"agree": 52, "disagree": 0}, "on_each_pair's_order": {"agree": 1218, "disagree": 6, "too_close_to_tell": 102}, "mean_difference": -0.0965, "mean_absolute_difference_as_percent_of_the_mean_size": 1.0, "mean_absolute_difference_in_changes_between_members_as_percent_of_their_mean_size": 8.1}, "r²SCAN-D4 against ωB97M-V": {"on_each_member's_sign": {"agree": 52, "disagree": 0}, "on_each_pair's_order": {"agree": 1215, "disagree": 11, "too_close_to_tell": 100}, "mean_difference": 0.00538, "mean_absolute_difference_as_percent_of_the_mean_size": 0.6, "mean_absolute_difference_in_changes_between_members_as_percent_of_their_mean_size": 13.3}, "B2GP-PLYP-D3(BJ) against ωB97M-V": {"on_each_member's_sign": {"agree": 52, "disagree": 0}, "on_each_pair's_order": {"agree": 1214, "disagree": 9, "too_close_to_tell": 103}, "mean_difference": -0.00942, "mean_absolute_difference_as_percent_of_the_mean_size": 0.6, "mean_absolute_difference_in_changes_between_members_as_percent_of_their_mean_size": 12.3}, "CCSD(T) against ωB97M-V": {"on_each_member's_sign": {"agree": 36, "disagree": 0}, "on_each_pair's_order": {"agree": 562, "disagree": 6, "too_close_to_tell": 62}, "mean_difference": 0.137, "mean_absolute_difference_as_percent_of_the_mean_size": 1.3, "mean_absolute_difference_in_changes_between_members_as_percent_of_their_mean_size": 12.4}}}, {"quantity": "the threshold at 0 K of dissociative attachment, with the electron on what remains, in eV", "methods_and_checks": ["A threshold is the least energy that an electron has to bring for the parts at rest, with no barrier or resonance calculated, and a negative one means that the step gives out energy. Single points in PySCF, in a triple-zeta basis with diffuse functions (quadruple zeta for CCSD(T)), on ωB97X-D3(BJ) structures, with a shared spin–orbit shift and, unless the value is vertical, zero-point energy. A member may never have been made. Each ion has the lowest form that any start reached. Other isomers weren't searched for, and may lie lower. Thresholds of attachment aren't checked against measurements."], "members": [{"member": "e⁻ + ZnCpMe → ZnMe⁻ + Cp (X = Cp)", "ωB97M-V": 2.28, "PBE0-D3(BJ)": 2.23, "r²SCAN-D4": 2.2, "B2GP-PLYP-D3(BJ)": 2.33, "CCSD(T)": 2.54}, {"member": "e⁻ + Zn(allyl)Me → ZnMe⁻ + allyl (X = allyl, allyl)", "ωB97M-V": 1.64, "PBE0-D3(BJ)": 1.56, "r²SCAN-D4": 1.47, "B2GP-PLYP-D3(BJ)": 1.67, "CCSD(T)": 1.75}, {"member": "e⁻ + ZnHMe → ZnMe⁻ + H (X = H)", "ωB97M-V": 2.6, "PBE0-D3(BJ)": 2.48, "r²SCAN-D4": 2.57, "B2GP-PLYP-D3(BJ)": 2.51, "CCSD(T)": 2.55}, {"member": "e⁻ + ZnMe2 → ZnMe⁻ + CH3 (X = Me)", "ωB97M-V": 2.37, "PBE0-D3(BJ)": 2.3, "r²SCAN-D4": 2.21, "B2GP-PLYP-D3(BJ)": 2.31, "CCSD(T)": 2.38}, {"member": "e⁻ + ZnMeEt → ZnMe⁻ + C2H5 (X = Et)", "ωB97M-V": 2.08, "PBE0-D3(BJ)": 1.99, "r²SCAN-D4": 1.91, "B2GP-PLYP-D3(BJ)": 2.05, "CCSD(T)": 2.15}, {"member": "e⁻ + ZnMe(nPr) → ZnMe⁻ + nPr (X = nPr, propyl)", "ωB97M-V": 2.11, "PBE0-D3(BJ)": 2.02, "r²SCAN-D4": 1.96, "B2GP-PLYP-D3(BJ)": 2.09, "CCSD(T)": 2.21}, {"member": "e⁻ + ZnMe(iPr) → ZnMe⁻ + iPr (X = iPr, isopropyl)", "ωB97M-V": 1.84, "PBE0-D3(BJ)": 1.75, "r²SCAN-D4": 1.68, "B2GP-PLYP-D3(BJ)": 1.84, "CCSD(T)": 1.99}, {"member": "e⁻ + ZnMe(nBu) → ZnMe⁻ + nBu (X = nBu, butyl)", "ωB97M-V": 2.13, "PBE0-D3(BJ)": 2.04, "r²SCAN-D4": 1.97, "B2GP-PLYP-D3(BJ)": 2.11, "CCSD(T)": 2.23}, {"member": "e⁻ + ZnMe(iBu) → ZnMe⁻ + iBu (X = iBu, isobutyl)", "ωB97M-V": 2.19, "PBE0-D3(BJ)": 2.1, "r²SCAN-D4": 2.04, "B2GP-PLYP-D3(BJ)": 2.18, "CCSD(T)": 2.3}, {"member": "e⁻ + ZnMe(tBu) → ZnMe⁻ + tBu (X = tBu, tert-butyl)", "ωB97M-V": 1.74, "PBE0-D3(BJ)": 1.61, "r²SCAN-D4": 1.56, "B2GP-PLYP-D3(BJ)": 1.77, "CCSD(T)": 1.94}, {"member": "e⁻ + ZnMe(CH2tBu) → ZnMe⁻ + CH2tBu (X = CH2tBu, neopentyl)", "ωB97M-V": 2.23, "PBE0-D3(BJ)": 2.13, "r²SCAN-D4": 2.07, "B2GP-PLYP-D3(BJ)": 2.21}, {"member": "e⁻ + ZnMe(CH2SiMe3) → ZnMe⁻ + CH2SiMe3 (X = CH2SiMe3, trimethylsilylmethyl)", "ωB97M-V": 2.4, "PBE0-D3(BJ)": 2.33, "r²SCAN-D4": 2.26, "B2GP-PLYP-D3(BJ)": 2.4}, {"member": "e⁻ + ZnMe(CH2Ph) → ZnMe⁻ + CH2Ph (X = CH2Ph, benzyl)", "note": "In the reference determinant of B2GP-PLYP-D3(BJ), CH2Ph is a mixture of spins (⟨S²⟩ is 0.95, against 0.75 for a pure doublet), which makes B2GP-PLYP-D3(BJ) less sure.", "ωB97M-V": 1.82, "PBE0-D3(BJ)": 1.74, "r²SCAN-D4": 1.66, "B2GP-PLYP-D3(BJ)": 1.97}, {"member": "e⁻ + ZnMe(CF3) → ZnMe⁻ + CF3 (X = CF3, trifluoromethyl)", "ωB97M-V": 2.48, "PBE0-D3(BJ)": 2.27, "r²SCAN-D4": 2.26, "B2GP-PLYP-D3(BJ)": 2.38, "CCSD(T)": 2.5}, {"member": "e⁻ + ZnMe(vinyl) → ZnMe⁻ + C2H3 (X = vinyl, vinyl)", "ωB97M-V": 2.69, "PBE0-D3(BJ)": 2.59, "r²SCAN-D4": 2.52, "B2GP-PLYP-D3(BJ)": 2.7, "CCSD(T)": 2.74}, {"member": "e⁻ + ZnMePh → ZnMe⁻ + Ph (X = Ph)", "ωB97M-V": 2.76, "PBE0-D3(BJ)": 2.65, "r²SCAN-D4": 2.57, "B2GP-PLYP-D3(BJ)": 2.82, "CCSD(T)": 2.91}, {"member": "e⁻ + ZnMe(SiH3) → ZnMe⁻ + SiH3 (X = SiH3, silyl)", "ωB97M-V": 2.22, "PBE0-D3(BJ)": 2.14, "r²SCAN-D4": 2.09, "B2GP-PLYP-D3(BJ)": 2.16, "CCSD(T)": 2.17}, {"member": "e⁻ + ZnMe(SiMe3) → ZnMe⁻ + SiMe3 (X = SiMe3, trimethylsilyl)", "ωB97M-V": 2.16, "PBE0-D3(BJ)": 2.03, "r²SCAN-D4": 1.99, "B2GP-PLYP-D3(BJ)": 2.1, "CCSD(T)": 2.16}, {"member": "e⁻ + ZnMe(SiCl3) → ZnMe⁻ + SiCl3 (X = SiCl3, trichlorosilyl)", "ωB97M-V": 2.35, "PBE0-D3(BJ)": 2.24, "r²SCAN-D4": 2.17, "B2GP-PLYP-D3(BJ)": 2.31, "CCSD(T)": 2.34}, {"member": "e⁻ + ZnMe(GeH3) → ZnMe⁻ + GeH3 (X = GeH3, germyl)", "ωB97M-V": 2.09, "PBE0-D3(BJ)": 2.1, "r²SCAN-D4": 2.07, "B2GP-PLYP-D3(BJ)": 2.15, "CCSD(T)": 2.12}, {"member": "e⁻ + ZnMeF → ZnMe⁻ + F (X = F)", "ωB97M-V": 4.72, "PBE0-D3(BJ)": 4.61, "r²SCAN-D4": 4.76, "B2GP-PLYP-D3(BJ)": 4.73, "CCSD(T)": 4.77}, {"member": "e⁻ + ZnMeCl → ZnMe⁻ + Cl (X = Cl)", "ωB97M-V": 3.89, "PBE0-D3(BJ)": 3.87, "r²SCAN-D4": 3.93, "B2GP-PLYP-D3(BJ)": 3.85, "CCSD(T)": 3.89}, {"member": "e⁻ + ZnMeBr → ZnMe⁻ + Br (X = Br)", "ωB97M-V": 3.26, "PBE0-D3(BJ)": 3.34, "r²SCAN-D4": 3.4, "B2GP-PLYP-D3(BJ)": 3.32, "CCSD(T)": 3.33}, {"member": "e⁻ + ZnMeI → ZnMe⁻ + I (X = I)", "ωB97M-V": 2.61, "PBE0-D3(BJ)": 2.71, "r²SCAN-D4": 2.73, "B2GP-PLYP-D3(BJ)": 2.69, "CCSD(T)": 2.64}, {"member": "e⁻ + ZnMe(NCO) → ZnMe⁻ + NCO (X = NCO, isocyanato)", "ωB97M-V": 3.79, "PBE0-D3(BJ)": 3.78, "r²SCAN-D4": 3.74, "B2GP-PLYP-D3(BJ)": 3.95, "CCSD(T)": 3.92}, {"member": "e⁻ + ZnMe(NHMe) → ZnMe⁻ + NHMe (X = NHMe, methylamido)", "ωB97M-V": 2.44, "PBE0-D3(BJ)": 2.34, "r²SCAN-D4": 2.31, "B2GP-PLYP-D3(BJ)": 2.48, "CCSD(T)": 2.57}, {"member": "e⁻ + ZnMe(NHtBu) → ZnMe⁻ + NHtBu (X = NHtBu, tert-butylamido)", "ωB97M-V": 2.57, "PBE0-D3(BJ)": 2.46, "r²SCAN-D4": 2.45, "B2GP-PLYP-D3(BJ)": 2.62}, {"member": "e⁻ + ZnMe(NMe2) → ZnMe⁻ + NMe2 (X = NMe2, dimethylamido)", "ωB97M-V": 2.14, "PBE0-D3(BJ)": 2.05, "r²SCAN-D4": 2.02, "B2GP-PLYP-D3(BJ)": 2.21, "CCSD(T)": 2.34}, {"member": "e⁻ + ZnMe(NEtMe) → ZnMe⁻ + NEtMe (X = NEtMe, ethylmethylamido)", "ωB97M-V": 2.18, "PBE0-D3(BJ)": 2.1, "r²SCAN-D4": 2.08, "B2GP-PLYP-D3(BJ)": 2.26, "CCSD(T)": 2.4}, {"member": "e⁻ + ZnMe(NEt2) → ZnMe⁻ + NEt2 (X = NEt2, diethylamido)", "ωB97M-V": 2.25, "PBE0-D3(BJ)": 2.16, "r²SCAN-D4": 2.15, "B2GP-PLYP-D3(BJ)": 2.33}, {"member": "e⁻ + ZnMe(NiPr2) → ZnMe⁻ + NiPr2 (X = NiPr2, diisopropylamido)", "ωB97M-V": 2.3, "PBE0-D3(BJ)": 2.2, "r²SCAN-D4": 2.18, "B2GP-PLYP-D3(BJ)": 2.38}, {"member": "e⁻ + ZnMe(NC4H8) → ZnMe⁻ + NC4H8 (X = NC4H8, pyrrolidino)", "ωB97M-V": 2.11, "PBE0-D3(BJ)": 2.0, "r²SCAN-D4": 1.97, "B2GP-PLYP-D3(BJ)": 2.2, "CCSD(T)": 2.33}, {"member": "e⁻ + ZnMe(NSi2H6) → ZnMe⁻ + NSi2H6 (X = NSi2H6, disilylamido)", "ωB97M-V": 3.27, "PBE0-D3(BJ)": 3.18, "r²SCAN-D4": 3.14, "B2GP-PLYP-D3(BJ)": 3.4, "CCSD(T)": 3.47}, {"member": "e⁻ + ZnMe(hmds) → ZnMe⁻ + hmds (X = hmds, bis(trimethylsilyl)amido)", "ωB97M-V": 3.26, "PBE0-D3(BJ)": 3.17, "r²SCAN-D4": 3.14, "B2GP-PLYP-D3(BJ)": 3.41}, {"member": "e⁻ + ZnMe(OH) → ZnMe⁻ + OH (X = OH, hydroxo)", "ωB97M-V": 3.56, "PBE0-D3(BJ)": 3.46, "r²SCAN-D4": 3.53, "B2GP-PLYP-D3(BJ)": 3.59, "CCSD(T)": 3.65}, {"member": "e⁻ + ZnMe(OMe) → ZnMe⁻ + OCH3 (X = OMe, methoxo)", "ωB97M-V": 2.86, "PBE0-D3(BJ)": 2.75, "r²SCAN-D4": 2.79, "B2GP-PLYP-D3(BJ)": 2.97, "CCSD(T)": 3.04}, {"member": "e⁻ + ZnMe(OEt) → ZnMe⁻ + OEt (X = OEt, ethoxo)", "note": "OEt keeps 1 imaginary mode, of up to 64i cm⁻¹, which pushing the atoms that way didn't remove.", "ωB97M-V": 2.86, "PBE0-D3(BJ)": 2.74, "r²SCAN-D4": 2.8, "B2GP-PLYP-D3(BJ)": 2.97, "CCSD(T)": 3.07}, {"member": "e⁻ + ZnMe(OiPr) → ZnMe⁻ + OiPr (X = OiPr, isopropoxo)", "ωB97M-V": 2.99, "PBE0-D3(BJ)": 2.87, "r²SCAN-D4": 2.92, "B2GP-PLYP-D3(BJ)": 3.1, "CCSD(T)": 3.2}, {"member": "e⁻ + ZnMe(OtBu) → ZnMe⁻ + OtBu (X = OtBu, tert-butoxo)", "ωB97M-V": 3.02, "PBE0-D3(BJ)": 2.9, "r²SCAN-D4": 2.95, "B2GP-PLYP-D3(BJ)": 3.14}, {"member": "e⁻ + ZnMe(OCH2CF3) → ZnMe⁻ + OCH2CF3 (X = OCH2CF3, 2,2,2-trifluoroethoxo)", "ωB97M-V": 3.18, "PBE0-D3(BJ)": 3.03, "r²SCAN-D4": 3.09, "B2GP-PLYP-D3(BJ)": 3.27}, {"member": "e⁻ + ZnMe(OPh) → ZnMe⁻ + OPh (X = OPh, phenoxo)", "note": "In the reference determinant of B2GP-PLYP-D3(BJ), OPh is a mixture of spins (⟨S²⟩ is 0.97, against 0.75 for a pure doublet), which makes B2GP-PLYP-D3(BJ) less sure.", "ωB97M-V": 2.36, "PBE0-D3(BJ)": 2.29, "r²SCAN-D4": 2.3, "B2GP-PLYP-D3(BJ)": 2.62}, {"member": "e⁻ + ZnMe(OSiH3) → ZnMe⁻ + SiH3O (X = OSiH3, siloxo)", "ωB97M-V": 3.85, "PBE0-D3(BJ)": 3.74, "r²SCAN-D4": 3.77, "B2GP-PLYP-D3(BJ)": 3.99, "CCSD(T)": 4.05}, {"member": "e⁻ + ZnMe(OSiMe3) → ZnMe⁻ + OSiMe3 (X = OSiMe3, trimethylsiloxo)", "ωB97M-V": 3.79, "PBE0-D3(BJ)": 3.67, "r²SCAN-D4": 3.7, "B2GP-PLYP-D3(BJ)": 3.93}, {"member": "e⁻ + ZnMe(SH) → ZnMe⁻ + SH (X = SH, sulfanyl)", "ωB97M-V": 2.91, "PBE0-D3(BJ)": 2.9, "r²SCAN-D4": 2.92, "B2GP-PLYP-D3(BJ)": 2.88, "CCSD(T)": 2.92}, {"member": "e⁻ + ZnMe(SMe) → ZnMe⁻ + SMe (X = SMe, methanethiolato)", "ωB97M-V": 2.58, "PBE0-D3(BJ)": 2.55, "r²SCAN-D4": 2.57, "B2GP-PLYP-D3(BJ)": 2.58, "CCSD(T)": 2.63}, {"member": "e⁻ + ZnMe(StBu) → ZnMe⁻ + StBu (X = StBu, tert-butanethiolato)", "ωB97M-V": 2.69, "PBE0-D3(BJ)": 2.65, "r²SCAN-D4": 2.68, "B2GP-PLYP-D3(BJ)": 2.7}, {"member": "e⁻ + ZnMe(O2CH) → ZnMe⁻ + O2CH (X = O2CH, formato)", "ωB97M-V": 3.87, "PBE0-D3(BJ)": 3.67, "r²SCAN-D4": 3.59, "B2GP-PLYP-D3(BJ)": 3.99, "CCSD(T)": 4.07}, {"member": "e⁻ + ZnMe(OAc) → ZnMe⁻ + OAc (X = OAc, acetato)", "ωB97M-V": 3.81, "PBE0-D3(BJ)": 3.56, "r²SCAN-D4": 3.47, "B2GP-PLYP-D3(BJ)": 3.75, "CCSD(T)": 3.94}, {"member": "e⁻ + ZnMe(hfac) → ZnMe⁻ + hfac (X = hfac, hexafluoroacetylacetonato)", "ωB97M-V": 3.65, "PBE0-D3(BJ)": 3.62, "r²SCAN-D4": 3.67, "B2GP-PLYP-D3(BJ)": 3.88}, {"member": "e⁻ + ZnMe(Me-amd) → ZnMe⁻ + Me-amd (X = Me-amd, N,N'-dimethylacetamidinato)", "ωB97M-V": 2.85, "PBE0-D3(BJ)": 2.77, "r²SCAN-D4": 2.73, "B2GP-PLYP-D3(BJ)": 3.01}, {"member": "e⁻ + ZnMe(dmae) → ZnMe⁻ + dmae (X = dmae, 2-dimethylaminoethoxo)", "ωB97M-V": 3.39, "PBE0-D3(BJ)": 3.18, "r²SCAN-D4": 3.12, "B2GP-PLYP-D3(BJ)": 3.56}, {"member": "e⁻ + ZnMe(dmp) → ZnMe⁻ + dmp (X = dmp, 3-dimethylaminopropyl)", "ωB97M-V": 2.53, "PBE0-D3(BJ)": 2.43, "r²SCAN-D4": 2.39, "B2GP-PLYP-D3(BJ)": 2.55}], "agreement": {"margin": 0.05, "all methods": {"on_each_member's_sign": {"agree": 52, "disagree": 0}, "on_each_pair's_order": {"agree": 1171, "disagree": 36, "too_close_to_tell": 119}}, "PBE0-D3(BJ) against ωB97M-V": {"on_each_member's_sign": {"agree": 52, "disagree": 0}, "on_each_pair's_order": {"agree": 1221, "disagree": 8, "too_close_to_tell": 97}, "mean_difference": -0.0898, "mean_absolute_difference_as_percent_of_the_mean_size": 3.6, "mean_absolute_difference_in_changes_between_members_as_percent_of_their_mean_size": 8.1}, "r²SCAN-D4 against ωB97M-V": {"on_each_member's_sign": {"agree": 52, "disagree": 0}, "on_each_pair's_order": {"agree": 1215, "disagree": 10, "too_close_to_tell": 101}, "mean_difference": -0.106, "mean_absolute_difference_as_percent_of_the_mean_size": 4.4, "mean_absolute_difference_in_changes_between_members_as_percent_of_their_mean_size": 13.1}, "B2GP-PLYP-D3(BJ) against ωB97M-V": {"on_each_member's_sign": {"agree": 52, "disagree": 0}, "on_each_pair's_order": {"agree": 1213, "disagree": 9, "too_close_to_tell": 104}, "mean_difference": 0.051, "mean_absolute_difference_as_percent_of_the_mean_size": 2.8, "mean_absolute_difference_in_changes_between_members_as_percent_of_their_mean_size": 12.3}, "CCSD(T) against ωB97M-V": {"on_each_member's_sign": {"agree": 36, "disagree": 0}, "on_each_pair's_order": {"agree": 562, "disagree": 6, "too_close_to_tell": 62}, "mean_difference": 0.105, "mean_absolute_difference_as_percent_of_the_mean_size": 4.1, "mean_absolute_difference_in_changes_between_members_as_percent_of_their_mean_size": 12.4}}}]}